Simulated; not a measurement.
{"formula": "LaNdCu2O4", "space_group": "P-3m1", "property": "refractive index and optical absorption", "method": {"name": "r²SCAN by independent particles, moved to HSE06's gap, without excitons, local fields, phonons or spin–orbit coupling", "program": "our DFT code", "known_error": "We have no test with 4f electrons held in the core, and in our tests on 54 other crystals with direct gaps over 1.2 eV, it missed the refractive index measured below the gap by 3% on average."}, "notes": ["The 4f electrons of Nd are held in the core, so every transition from or to them is missing, and the real crystal can absorb light below these onsets. r²SCAN misplaces the f levels of La, so the transitions from or to them are unreliable.", "The onsets share the error of HSE06's gap. In our tests on 80 compounds of Cu or Ag, HSE06 missed the measured gap by 0.35 eV on average, and was usually too narrow.", "The remaining notes are on the crystal's structure and ground state.", "Nd is calculated as trivalent, with its 4f electrons held in the core, so their moment and levels are left out. Its PAW file is pslibrary's, regenerated with an added f projector that was set by agreement with VASP.", "r²SCAN binds monovalent Cu in oxides too weakly against divalent Cu and the metal, by about 0.1 eV for each Cu atom in our test against measurement. So it makes Cu₂O unstable against CuO and Cu, though the real one is stable.", "r²SCAN puts Cu's and Ag's filled d levels too high, so such a compound's gap is typically 0.8 to 1.5 eV too narrow, and can close."], "structure": {"cell": {"a": 3.799, "c": 11.303}, "sites": [["La", "1a", 0, 0, 0], ["Nd", "1b", 0, 0, 0.5], ["Cu", "2d", "1/3", "2/3", 0.2519], ["O", "2d", "1/3", "2/3", 0.0929], ["O", "2d", "1/3", "2/3", 0.4107]], "relaxed_in": "r²SCAN", "starting_structure": "a calculated one from the Open Quantum Materials Database"}, "values": {"refractive_index_at_long_wavelengths": 2.04, "electronic_permittivity": 4.18, "refractive_index_at_589_nm": 2.13, "refractive_index_at_589_nm_by_polarisation": {"across c": 2.18, "along c": 2.02}, "birefringence_at_long_wavelengths": 0.126, "birefringence_at_589_nm": 0.16, "abbe_number": 16, "onset_of_direct_absorption_at_1_per_μm_eV": 3.89, "onset_above_band_gap_eV": 0.11, "onset_of_direct_absorption_at_10_per_μm_eV": 4.06, "direct_absorption_at_589_nm_per_μm": 0, "efficiency_of_an_ideal_solar_cell_0.5_μm_thick_by_direct_absorption_percent": 0.1}, "ground_state": {"method": "r²SCAN", "program": "our DFT code", "energy_above_hull_meV_per_atom": 31, "magnetic_order_without_4f_moments": "none"}, "notes_on_the_results": {"notes": ["Every transition is moved up by 1.13 eV, which makes the least direct gap 3.88 eV, as in HSE06. The band gap in HSE06 is 3.78 eV, and without phonons nothing is absorbed between the two.", "The transition across r²SCAN's least direct gap, at M, is weak: its Kane energy 2|p|²/m is 0.29 eV, as a mean over polarisations (0.12 across c and 0.63 along c). That is summed over the 2 transitions within about 0.03 eV of the lowest. The first transition at that point whose mean Kane energy is 1 eV or more lies 0.19 eV higher.", "The polarisations' onsets lie close together: their spread, from where one reaches 1 per μm to where all do, is 0.05 eV.", "Up to 11 eV, the mean ε₂, smoothed by 0.1 eV, has peaks of 4.6 at 4.3 eV, 6.4 at 5.0 eV, 4.0 at 9.7 eV and 3.8 at 10.3 eV."]}, "run_times": {"this_property": ["Our DFT code, HSE06 single point with band energies (8 atoms, 72 k-points, bands at 2 k-points): 50 s on 16 vCPUs (Intel Xeon).", "Our DFT code, r²SCAN single point with independent-particle optics (8 atoms, 144 k-points, 88 bands, k·p interpolation between the k-points): 65 s on 4 vCPUs (Intel Xeon).", "Our DFT code, r²SCAN single point with independent-particle optics (8 atoms, 144 k-points, 1 k-point for the optics, 32 empty bands): 12 s on 4 vCPUs (Intel Xeon).", "Together these used 18 vCPU-minutes."]}}